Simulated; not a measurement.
{"formula": "MgRu2Si", "space_group": "Cmcm", "property": "band gap", "method": {"name": "HSE06, without phonons or spin–orbit coupling", "program": "dft", "known_error": "In our tests HSE06 closed several narrow gaps, of up to 0.3 eV, and an optical one of 0.75 eV. A zero can also be false where the real crystal has a lower symmetry."}, "caution": "The crystal's structure or ground state is in some doubt; see the notes after the results.", "values": {"band_gap_eV": 0.0}, "structure": {"cell": {"a": 2.997, "b": 10.78, "c": 7.018}, "sites": [["Mg", "4c", 0, 0.025, 0.25], ["Ru", "8f", 0, 0.3602, 0.0223], ["Si", "4c", 0, 0.7689, 0.25]], "relaxed_in": "r²SCAN", "starting_structure": "a calculated one from the Open Quantum Materials Database"}, "ground_state": {"method": "r²SCAN", "program": "dft", "energy_above_hull_meV_per_atom": 21, "band_gap_eV": 0.0, "magnetic_order": "none"}, "notes_on_the_results": {"notes": ["The remaining notes are on the crystal's structure and ground state.", "Learned potentials relaxed some other structures of this formula and put them higher, and DFT didn't calculate them, so one may still be lower."]}, "run_times": {"this_property": ["HSE06 single point with band energies (8 atoms, 144 k-points, bands at 7 k-points): 26 s on 16 vCPUs (AMD EPYC)."]}}